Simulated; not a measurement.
{"formula": "Rb2Hg3S4", "space_group": "Ibam", "property": "relaxed structure and formation energy", "method": {"name": "r²SCAN+rVV10", "program": "dft"}, "notes": ["A learned potential took the relaxation's first steps, and DFT finished it. No distortion of lower symmetry was looked for, except any that an order of spins or orbitals brings, so the crystal may be unstable against one.", "The values with spin–orbit coupling rest on a further run, with no atom moved. All the others leave it out.", "The hull is built from a list of measured and predicted phases of these elements, in the same method. Most of those were relaxed by a learned potential and then loosely by DFT, which in a few left the potential's cell as it was.", "A label such as Hg1 counts that element's sites, in the structure's order.", "Our list of phases has no other structure of this formula, so none was compared.", "The gap in r²SCAN+rVV10 is typically 20 to 30% too narrow, by our tests."], "values": {"formation_energy_eV_per_atom": -0.713, "energy_above_hull_meV_per_atom": 0, "cohesive_energy_eV_per_atom": 2.51, "band_gap_eV": 2.1, "gap_is_direct": false, "least_direct_gap_eV": 2.13, "density_g_per_cm3": 6.1, "volume_Å3_per_atom": 27.26, "magnetic_order": "none", "formation_energy_with_spin_orbit_eV_per_atom": -0.721, "band_gap_with_spin_orbit_eV": 2.1, "least_direct_gap_with_spin_orbit_eV": 2.1, "dimensions_of_bonding": 3, "is_polar": false, "nearest_neighbours_Å": {"Hg–S": 2.36, "Rb–S": 3.38}, "neighbours": {"Rb": "8 S at 3.38 to 3.70 Å [RbS₈ cube]", "Hg1": "4 S at 2.60 Å [HgS₄ tetrahedron, angles 104 to 115°]", "Hg2": "4 S (2 at 2.36 and 2 at 3.20 Å, the nearest two 166° apart) [HgS₄, with angles of 83, 94, 97 and 166°]", "S": "3 Hg (1 at 2.36, 1 at 2.60 and 1 at 3.20 Å, the nearest two 92° apart) and 4 Rb at 3.38 to 3.70 Å"}, "shortest_distances_of_other_pairs_Å": {"Hg–Hg": 3.53, "Rb–Hg": 3.83}, "lowest_mixture_of_other_formulas": [{"formula": "Rb2HgS2", "space_group": "Pbam", "share_of_atoms": 0.556, "formation_energy_eV_per_atom": -1.011, "structure_is_from": "our own calculations"}, {"formula": "HgS", "space_group": "P3_221", "share_of_atoms": 0.444, "formation_energy_eV_per_atom": -0.242, "structure_is_from": "the Materials Project"}], "energy_above_that_mixture_meV_per_atom": -44}, "structure": {"cell": {"a": 6.2, "b": 11.28, "c": 14.029}, "sites": [["Rb", "8j", 0.2379, 0.3797, 0], ["Hg", "4a", 0, 0, 0.25], ["Hg", "8g", 0, 0.3435, 0.25], ["S", "16k", 0.2256, 0.1316, 0.1354]], "relaxed_in": "r²SCAN+rVV10", "before_relaxation": {"source": "a calculated one from the Open Quantum Materials Database", "space_group": "Ibam", "cell": {"a": 6.398, "b": 11.475, "c": 14.242}, "sites": [["Rb", "8j", 0.2317, 0.3796, 0], ["Hg", "4a", 0, 0, 0.25], ["Hg", "8g", 0, 0.3394, 0.25], ["S", "16k", 0.226, 0.1319, 0.1378]]}}, "notes_on_the_results": {"notes": ["Through its 4 S, Hg1 shares edges with 2 Hg, and corners with 4 Hg (Hg–S–Hg 92°). Through its 4 S, Hg2 shares edges with 3 Hg, and corners with 2 Hg (Hg–S–Hg 92°). That count leaves out Rb.", "The formation energy is relative to bcc Rb, solid Hg and orthorhombic S₈.", "The relaxed crystal is itself among the listed phases, one built by analogy with a form of Cs₂Hg₃S₄.", "No moments survive from a start with parallel spins.", "The band gap is indirect, from a point near k = (0.39, 0.3, 0) to Γ. The least direct gap lies at Γ. Here k is in the reciprocal axes of the conventional cell."], "on_the_method": {"known_error": "On compounds with a large volume per atom in our tests, it missed measured formation enthalpies by 0.06 eV per atom and volumes by 1.7% on average. Its competing phases and elements may have used any of our builds. Put on one zero, their energies agreed within 0.13 meV per atom in nine of ten, but about one magnetic run in fifty ended in another state."}}, "run_times": {"relaxation_and_ground_state": ["The learned potential PET-MAD, first guess at the structure, which DFT may not use (18 atoms): 9 s on 4 vCPUs (AMD EPYC).", "r²SCAN+rVV10 single point, 2 runs (18 atoms, 24 k-points): 14 s and 31 s (spin-polarised) on 4 vCPUs (Intel Xeon).", "r²SCAN+rVV10 single point (18 atoms, 80 k-points): 7 s on 16 vCPUs (Intel Xeon).", "r²SCAN+rVV10 relaxation (18 atoms, 24 k-points, 6 steps): 12 s on 16 vCPUs (Intel Xeon).", "r²SCAN+rVV10 single point with band energies, 2 runs (18 atoms, 24 k-points): 13 s (bands at 33 k-points) and 19 s (bands at 59 k-points) on 16 vCPUs (Intel Xeon).", "r²SCAN+rVV10+SOC single point with band energies (18 atoms, 24 k-points, bands at 11 k-points): 26 s on 16 vCPUs (Intel Xeon).", "Together these used 24 vCPU-minutes."]}}